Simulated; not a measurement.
{"formula": "ScHfRh", "space_group": "P4/nmm", "property": "Bader charges", "method": {"name": "r²SCAN, with Bader's analysis of the density", "program": "our DFT code", "known_error": "In our tests on over 100 crystals, our DFT code's and VASP's mean charges of an element differed by 0.01 e in the median, and by about 0.3 e at most, in perchlorates, where our DFT code's match a calculation with all the electrons."}, "notes": ["A Bader charge is not an oxidation state: in a salt it's usually smaller, and in an alloy it also counts how the atoms share the space.", "Our own script averages the atoms' charges, and gives any maximum of the density on a bond between two like atoms of a non-metal or metalloid to those atoms.", "Electrons between the atoms, as in an electride, count as an atom's unless the density has a maximum there.", "The values leave out spin–orbit coupling.", "The remaining notes are on the crystal's structure and ground state.", "r²SCAN can give a metal moments that are too large, or that the real one lacks, and can choose the wrong order."], "caution": "Some of these results are doubtful; see the notes after them.", "structure": {"origin_choice": 2, "cell": {"a": 3.251, "c": 10.724}, "sites": [["Sc", "2c", 0.25, 0.25, 0.1053], ["Hf", "2c", 0.25, 0.25, 0.4053], ["Rh", "2c", 0.25, 0.25, 0.7456]], "relaxed_in": "r²SCAN", "starting_structure": "a calculated one from the Alexandria database"}, "values": {"mean_charges_e": {"Sc": 1.14, "Hf": null, "Rh": -1.89}, "mean_basin_volumes_Å3": {"Sc": 14.1, "Hf": 16.5, "Rh": 25.0}, "electrons_outside_the_atoms_per_formula_unit": null}, "ground_state": {"method": "r²SCAN", "program": "our DFT code", "energy_above_hull_meV_per_atom": 61, "magnetic_order": "ferromagnetic"}, "notes_on_the_results": {"notes": ["The density has maxima away from the nuclei, whose 0.18 electrons per formula unit belong to no atom.", "Some are so faint that a small change of the density could remove them. Hf has +0.93 e with them and about +0.82 without, so its charge is not settled."]}, "run_times": {"this_property": ["Our DFT code, r²SCAN single point with Bader charges (6 atoms, 968 k-points, spin-polarised): 3.7 min on 4 vCPUs (Intel Xeon)."]}}